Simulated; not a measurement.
{"formula": "YAgCr2O8", "space_group": "I-4", "property": "orbital make-up of the electronic states", "method": {"name": "r²SCAN, with Löwdin's projections of the states", "program": "our DFT code", "known_error": "In our tests on 61 crystals, our DFT code and VASP agreed within 0.05 eV on a centre and 1 point on a share nine times in ten, but another choice of orbitals often changes a share by 10 to 60% of itself, and typically moves a centre by 0.1 eV, or by 0.3 for an early metal's d and 0.7 for a metal's p."}, "notes": ["Our DFT code projects the states on free atoms' orbitals, made orthogonal by Löwdin's method, and our own script averages over energy, so counts and shares are approximate.", "A shell's centre is the mean energy of the middle 80% of its filled states, over all its element's atoms, and its marks are the means around their 10% and 90% points. Its count includes its share of the bonds, so a formally empty shell has one too.", "What a shell has below the lowest energy that is counted, as in the 2s bands of N, O and F, is left out, so its count can be short.", "Energies are from the valence-band top, and states are counted down to −12 eV. A shell may have gaps between its marks, so its centre is a mean and needn't be a level. Weight in a distant band can pull a mark far out, and the centre too.", "The shares of the highest filled and the lowest empty state are means over any states that are degenerate with them. Those within 0.3 eV can differ, since a flatter band nearby can outweigh that state.", "The rest of the states lies in shells that aren't named, such as most elements' outer s, or in no orbital, as between the atoms. Most metals' empty p shells aren't projected on, so their neighbours' counts and shares take in part of that weight.", "The d shell of Y is wide enough to take in part of the neighbours' states, so its weight in the filled states can be too high.", "The remaining notes are on the crystal's structure and ground state.", "The gap in r²SCAN is typically 20 to 30% too narrow, by our tests."], "values": {"filled_shells": {"Ag 4d": {"electrons_per_atom": 9.8, "centre_eV": -1.0, "lower_mark_eV": -3.2, "upper_mark_eV": -0.2}, "Y 4d": {"electrons_per_atom": 1.0, "centre_eV": -3.97, "lower_mark_eV": -5.3, "upper_mark_eV": -1.5}, "Cr 3d": {"electrons_per_atom": 3.9, "centre_eV": -4.54, "lower_mark_eV": -5.4, "upper_mark_eV": -2.3}, "O 2p": {"electrons_per_atom": 4.7, "centre_eV": -3.11, "lower_mark_eV": -5.1, "upper_mark_eV": -0.9}}, "shares_within_0.3_eV_of_the_valence_band_top_percent": {"Ag 4d": 57, "O 2p": 37, "Cr 3d": 3, "Y 4d": 1, "the rest": 2}, "shares_within_0.3_eV_of_the_conduction_band_bottom_percent": {"Cr 3d": 57, "O 2p": 26, "Y 4d": 5, "Ag 4d": 1, "the rest": 11}, "shares_of_the_highest_filled_state_percent": {"Ag 4d": 54, "O 2p": 41, "Cr 3d": 3, "the rest": 2}, "shares_of_the_lowest_empty_state_percent": {"Cr 3d": 59, "O 2p": 22, "Y 4d": 6, "Ag 4d": 1, "the rest": 13}}, "structure": {"cell": {"a": 5.024, "c": 11.407}, "sites": [["Ag", "2a", 0, 0, 0], ["Y", "2c", 0, 0.5, 0.25], ["Cr", "2b", 0, 0, 0.5], ["Cr", "2d", 0, 0.5, 0.75], ["O", "8g", 0.12, 0.2427, 0.4178], ["O", "8g", 0.1363, 0.7453, 0.8254]], "relaxed_in": "r²SCAN", "starting_structure": "a calculated one, made by putting other elements into a structure from the Materials Project or the Crystallography Open Database and relaxing it with the learned potential PET-OMat"}, "ground_state": {"method": "r²SCAN", "program": "our DFT code", "energy_above_hull_meV_per_atom": 7, "magnetic_order": "none"}, "run_times": {"this_property": ["Our DFT code, r²SCAN single point with density of states (12 atoms, 6×6×6 k-mesh, 12×12×12 k-mesh for the density of states): 20 s on 16 vCPUs (AMD EPYC)."]}}